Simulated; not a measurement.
{"formula": "Dy2W3O12", "space_group": "C2/c", "property": "refractive index and optical absorption", "method": {"name": "r²SCAN by independent particles, moved to HSE06's gap, without excitons, local fields, phonons or spin–orbit coupling", "program": "our DFT code"}, "notes": ["If p, d or f levels of W form a band edge, spin–orbit coupling mixes them, which can brighten a weak or forbidden transition, though not one that parity forbids. The 4f electrons of Dy are held in the core, so every transition from or to them is missing, and the real crystal can absorb light below these onsets.", "The onsets share the error of HSE06's gap. In our tests on 35 oxides of early transition metals to which it gave over 4 eV, HSE06's gap was always wider than the measured one, mostly an edge of absorption, by 1.0 eV on average.", "The remaining notes are on the crystal's structure and ground state.", "Dy is calculated as trivalent, with its 4f electrons held in the core, so their moment and levels are left out. Its PAW file is pslibrary's, regenerated with an added f projector that was set by agreement with VASP.", "The gap in r²SCAN is usually too narrow, but the 4f levels that are left out, above all Pr's and Tb's, can really lie inside a wide gap, and make the real one narrower still.", "The ground state's values with spin–orbit coupling are our DFT code's without it, plus the changes that VASP finds in r²SCAN, since our DFT code can't add it with our PAW files that hold 4f electrons in the core."], "caution": "Some of these results are doubtful; see the notes after them.", "values": {"refractive_index_at_long_wavelengths": 2.03, "electronic_permittivity": 4.12, "refractive_index_at_589_nm": 2.07, "refractive_index_at_589_nm_by_polarisation": {"along b": 2.04, "at 33° from a": 2.08, "at 52° from c": 2.11}, "birefringence_at_long_wavelengths": 0.066, "birefringence_at_589_nm": 0.071, "abbe_number": 35, "onset_of_direct_absorption_at_1_per_μm_eV": 5.46, "onset_above_band_gap_eV": 0.21, "onset_of_direct_absorption_at_10_per_μm_eV": 5.62, "direct_absorption_at_589_nm_per_μm": 0, "efficiency_of_an_ideal_solar_cell_0.5_μm_thick_by_direct_absorption_percent": 0.0}, "structure": {"cell": {"a": 7.581, "b": 11.285, "c": 11.287, "beta": 109.21}, "sites": [["Dy", "8f", 0.1658, 0.1232, 0.0922], ["W", "4e", 0, 0.8684, 0.25], ["W", "8f", 0.1467, 0.3913, 0.5534], ["O", "8f", 0.0527, 0.2817, 0.441], ["O", "8f", 0.0613, 0.4625, 0.9217], ["O", "8f", 0.1339, 0.048, 0.458], ["O", "8f", 0.1296, 0.2086, 0.8931], ["O", "8f", 0.1692, 0.0404, 0.7203], ["O", "8f", 0.2239, 0.3172, 0.7017]], "relaxed_in": "r²SCAN", "starting_structure": "a calculated one from the Materials Project"}, "ground_state": {"method": "r²SCAN", "program": "our DFT code", "energy_above_hull_meV_per_atom": 0, "magnetic_order_without_4f_moments": "none"}, "notes_on_the_results": {"notes": ["Every transition is moved up by 1.08 eV, which makes the least direct gap 5.33 eV, as in HSE06. The band gap in HSE06 is 5.25 eV, and without phonons nothing is absorbed between the two.", "The transition across r²SCAN's least direct gap, at Γ, is forbidden or nearly so: its Kane energy 2|p|²/m is under 0.01 eV. The first transition at that point whose mean Kane energy is 1 eV or more lies 0.78 eV higher.", "The polarisations' onsets lie close together: their spread, from where one reaches 1 per μm to where all do, is 0.06 eV.", "Up to 12 eV, the mean ε₂, smoothed by 0.1 eV, has peaks of 5.4 at 6.6 eV and 5.3 at 10.0 eV.", "Spin–orbit coupling, which is left out, narrows the least direct gap by an estimated 0.06 eV, and may move the onsets by as much."], "on_the_method": {"known_error": "We have no test with 4f electrons held in the core, and in our tests on 54 other crystals with direct gaps over 1.2 eV, it missed the refractive index measured below the gap by 3% on average."}}, "run_times": {"this_property": ["Our DFT code, HSE06 single point with band energies (34 atoms, 12 k-points, bands at 7 k-points): 6.5 min on 16 vCPUs (AMD EPYC).", "Our DFT code, r²SCAN single point with independent-particle optics, 2 runs (34 atoms, 45 k-points): 25 s (1 k-point for the optics, 108 empty bands) and 7.0 min (149 empty bands, k·p interpolation between the k-points) on 16 vCPUs (AMD EPYC).", "Together these used 3.7 vCPU-hours."]}}